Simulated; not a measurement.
{"formula": "ZrMnFeP2", "space_group": "I-4m2", "property": "optical response and colour of a metal", "method": {"name": "r²SCAN", "program": "dft", "known_error": "In our tests on 21 metals, its reflectance near 633 nm missed the measured one by 4 percentage points in the median, but by 19 to 28 in copper, TiN and AuAl₂, and in an earlier test by 38 in VN."}, "notes": ["The spectrum is that of independent particles, without local fields or spin–orbit coupling. The free electrons' damping isn't calculated, but taken as 0.1 eV. The transitions between bands are smeared by 0.1 eV, and their lifetimes, which would smooth peaks and dips, are left out.", "A reflectance is a flat surface's at normal incidence, and the colour is that of its mirror reflection in daylight. They and ε are means over polarisations. The film is free-standing and has that mean ε, and the sunlight is AM1.5G. The sphere is far smaller than the wavelength, and a value for a range is a mean over photon energy. The dip is the lowest clear local minimum from 390 to 750 nm, and its place is only rough.", "The lowest plasmon is taken as the first energy at which ε₁ rises through zero with an ε₂ under 2, or under 5 if that zero is sharp. The strongest peak of energy loss can lie far higher. Over 8 eV ε₁ often grazes zero, so the plasmon can be many eV wide, and another zero could have counted. Its energy hasn't been tested against measurement.", "The remaining notes are on the crystal's structure and ground state.", "r²SCAN puts the magnetic metals Cr, Fe and Co too low in energy beside many of their compounds, so one that has been made can seem unstable, most of all where that element is among its competing phases."], "structure": {"cell": {"a": 3.776, "c": 9.022}, "sites": [["Zr", "2a", 0, 0, 0], ["Mn", "2c", 0, 0.5, 0.25], ["Fe", "2d", 0, 0.5, 0.75], ["P", "4e", 0, 0, 0.3701]], "relaxed_in": "r²SCAN", "starting_structure": "a calculated one from the Alexandria database"}, "values": {"unscreened_plasma_energy_of_free_electrons_eV": 3.81, "least_unscreened_plasma_energy_over_polarisations_eV": 3.38, "polarisation_of_plasmon_and_onset": "along c", "lowest_plasmon_eV": 21.49, "interband_onset_eV": null, "reflectance_percent": {"450 nm": 41, "550 nm": 42, "633 nm": 43, "650 nm": 43}, "permittivity_at_633_nm": {"ε1": 5.7, "ε2": 14}, "dip_in_reflectance": {"wavelength_nm": 510, "reflectance_percent": 39}, "interband_ε2": {"0.5 eV": 43, "0.75 eV": 49, "1 eV": 24, "1.25 eV": 21, "1.5 eV": 19, "2 eV": 14, "3 eV": 14, "5 eV": 12}, "colour_CIELAB": {"L*": 71, "a*": 2, "b*": 1, "C*": 2}, "sunlight_absorbed_by_an_opaque_piece_percent": 49, "daylight_through_a_10_nm_film_percent": 32, "width_of_hyperbolic_range_eV": 0.0, "absorption_of_a_small_sphere_in_water_um2_per_um3": {"400 to 700 nm": 13, "700 to 1350 nm": 7.0}, "mean_interband_ε2_from_800_to_2500_nm": 31}, "ground_state": {"method": "r²SCAN", "program": "dft", "energy_above_hull_meV_per_atom": 173, "magnetic_order": "none"}, "notes_on_the_results": {"notes": ["The free electrons' plasma energy is 3.81 eV (3.4 across c and 4.5 along c). The plasmon is given for light polarised along c, where the crystal conducts best. That polarisation's ε₁ first rises through zero at 1.69 eV, but with an ε₂ of 10 that is too damped to count as a plasmon. The lowest zero that is sharp, or has little loss, is the plasmon at 21.49 eV.", "Up to 8 eV, the mean ε₂ of the transitions between bands has local peaks of 14 at 4.0 eV and 13 at 6.4 eV. For light polarised along c, the ε₂ of the transitions between bands is already over 1 at 0.3 eV, the lowest energy that is looked at, so no onset is given. A clear window, in which it stays under 1 just above the plasmon, is looked for only where the plasmon lies under 5 eV.", "At 633 nm, depending on the polarisation, it reflects 46% across c and 37% along c, a contrast of 8 points by the unrounded values.", "Between 0.5 and 5 eV, a small sphere of it in water absorbs with its most prominent peak at 3.56 eV, where its cross-section for each volume is 24 μm² per μm³ and ε is 2.0 + 12i for the polarisation that absorbs most. By 5 eV that cross-section has risen further, to 35. The sphere's plasmon needs ε₁ near −3.5 and a small ε₂.", "From 5.53 eV to 6.57 eV, ε₁ is negative for one polarisation and positive for another, and that is the widest of several such stretches. But to count as hyperbolic it has to be larger in size than ε₂ in both, and no such range is 0.05 eV wide. Within that stretch it comes nearest at 5.66 eV, where ε is 3.4 + 11i across c and −4.6 + 14i along c."]}, "run_times": {"this_property": ["r²SCAN single point with independent-particle optics (5 atoms, 972 k-points, 486-point k-mesh for the optics, 65 bands, k·p interpolation between the k-points): 39 s on 4 vCPUs (AMD EPYC)."]}}